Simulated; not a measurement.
{"formula": "Ni8As", "space_group": "I4/mmm", "property": "Bader charges", "method": {"name": "r²SCAN, with Bader's analysis of the density", "program": "our DFT code", "known_error": "In our tests on over 100 crystals, our DFT code's and VASP's mean charges of an element differed by 0.01 e in the median, and by about 0.3 e at most, in perchlorates, where our DFT code's match a calculation with all the electrons."}, "notes": ["A Bader charge is not an oxidation state: in a salt it's usually smaller, and in an alloy it also counts how the atoms share the space.", "Our own script averages the atoms' charges, and gives any maximum of the density on a bond between two like atoms of a non-metal or metalloid to those atoms.", "Electrons between the atoms, as in an electride, count as an atom's unless the density has a maximum there.", "The remaining notes are on the crystal's structure and ground state.", "r²SCAN can give a metal moments that are too large, or that the real one lacks, and can choose the wrong order."], "values": {"mean_charges_e": {"Ni": 0.02, "As": -0.16}, "mean_basin_volumes_Å3": {"Ni": 10.5, "As": 13.6}}, "structure": {"cell": {"a": 7.414, "c": 3.539}, "sites": [["Ni", "8h", 0.3328, 0.3328, 0], ["Ni", "8i", 0.3353, 0, 0], ["As", "2a", 0, 0, 0]], "relaxed_in": "r²SCAN", "starting_structure": "a calculated one from the Alexandria database"}, "ground_state": {"method": "r²SCAN", "program": "our DFT code", "energy_above_hull_meV_per_atom": 46, "magnetic_order": "ferromagnetic"}, "run_times": {"this_property": ["Our DFT code, r²SCAN single point with Bader charges (9 atoms, 1,029 k-points, spin-polarised): 2.1 min on 4 vCPUs (AMD EPYC)."]}}